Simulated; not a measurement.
{"formula": "Nd2OSeF2", "space_group": "P6_3/m", "property": "dielectric response", "method": {"name": "r²SCAN perturbation theory, at 0 K", "program": "our DFT code", "known_error": "In our tests against measurements, in r²SCAN, electronic permittivities of main-group and closed-shell compounds were typically 4% too high (65 crystals), and static ones under 20 were 4% off (85, mostly measured at room temperature); in oxides with 4f in the core, three electronic ones were within 7% and four static ones under 30 were 1 to 22% off."}, "notes": ["The indices and the reflectance, at normal incidence, hold well below the gap and above the vibrations, and the polarisability is by Clausius and Mossotti's relation. A single permittivity is a mean over directions, and the single index and the reflectance follow from the mean electronic permittivity. The principal indices are listed lowest first, and the birefringence is their spread.", "Tensors have x along a and y in the plane of a and b, and a Born tensor is that of the atom at its site's listed position, with a row for each direction of the field. An element's sites are numbered in the structure's order.", "The listed frequencies are harmonic, at Γ and transverse, with each degenerate set given once. Stability away from Γ wasn't calculated.", "The remaining notes are on the crystal's structure and ground state.", "Nd is calculated as trivalent, with its 4f electrons held in the core, so their moment and levels are left out. Its PAW file is pslibrary's, regenerated with an added f projector that was set by agreement with VASP.", "The gap in r²SCAN is usually too narrow, but the 4f levels that are left out, above all Pr's and Tb's, can really lie inside a wide gap, and make the real one narrower still."], "caution": "Some of these results are doubtful; see the notes after them.", "values": {"static_permittivity": 13.2, "electronic_permittivity": 4.44, "ionic_permittivity": 8.78, "refractive_index": 2.11, "principal_refractive_indices": [2.048, 2.048, 2.222], "birefringence": 0.174, "reflectance_below_the_gap": 0.127, "electronic_polarisability_Å3_per_formula_unit": 13.7, "static_permittivity_tensor": [[12.3, 0, 0], [0, 12.3, 0], [0, 0, 15.1]], "electronic_permittivity_tensor": [[4.19, 0, 0], [0, 4.19, 0], [0, 0, 4.94]], "born_charges_e": [{"site": "Nd1", "mean": 4.05, "tensor": [[4.68, 0.43, 0], [0.46, 3.51, 0], [0, 0, 3.95]]}, {"site": "Nd2", "mean": 3.89, "tensor": [[3.61, 0.59, 0], [0.7, 3.49, 0], [0, 0, 4.56]]}, {"site": "O", "mean": -2.75, "tensor": [[-2.03, -0.15, 0], [-0.37, -3.39, 0], [0, 0, -2.83]]}, {"site": "Se", "mean": -2.11, "tensor": [[-1.71, 0.32, 0], [0.36, -1.86, 0], [0, 0, -2.77]]}, {"site": "F1", "mean": -1.59, "tensor": [[-1.72, -0.52, 0], [-0.55, -1.47, 0], [0, 0, -1.57]]}, {"site": "F2", "mean": -1.49, "tensor": [[-1.09, 0.31, 0], [0.38, -2.02, 0], [0, 0, -1.35]]}], "infrared_active_frequencies_cm-1": [74, 88, 118, 131, 134, 153, 167, 236, 244, 252, 300, 316, 342, 382, 425, 467], "permittivity_that_each_adds": [0.02, 0.01, 0.46, 1.78, 1.03, 1.06, 0.08, 0.87, 1.42, 0.3, 0.28, 0.41, 0.04, 0.31, 0.61, 0.1], "other_optical_frequencies_cm-1": [56, 63, 71, 71, 75, 91, 98, 106, 107, 107, 108, 109, 118, 121, 125, 127, 129, 136, 144, 150, 151, 161, 163, 178, 184, 188, 193, 196, 212, 237, 238, 240, 242, 242, 262, 288, 290, 311, 321, 321, 324, 327, 330, 359, 366, 379, 388, 397, 413, 414, 425, 471, 478, 520], "highest_polar_longitudinal_frequency_cm-1": 511}, "structure": {"cell": {"a": 13.825, "c": 3.89}, "sites": [["Nd", "6h", 0.0552, 0.289, 0.25], ["Nd", "6h", 0.1191, 0.6038, 0.25], ["O", "6h", 0.4272, 0.0149, 0.25], ["Se", "6h", 0.4861, 0.2813, 0.25], ["F", "6h", 0.0672, 0.7522, 0.25], ["F", "6h", 0.2097, 0.108, 0.25]], "relaxed_in": "r²SCAN", "starting_structure": "a calculated one from the Materials Project"}, "ground_state": {"method": "r²SCAN", "program": "our DFT code", "energy_above_hull_meV_per_atom": 0, "magnetic_order_without_4f_moments": "none"}, "notes_on_the_results": {"notes": ["The k-mesh may be coarse for the vibrations. It wasn't refined further, since a small error in their forces would change the static permittivity by under 4%.", "Of the 8.78 that the ions add to the mean permittivity, 1.78 comes from the vibration at 131 cm⁻¹ (kinetic energy 73% Se and 26% Nd), 1.42 from that at 244 cm⁻¹ (78% F and 18% Nd) and 1.06 from that at 153 cm⁻¹ (71% Se and 23% Nd). The lowest vibration that adds 0.1 or more is at 118 cm⁻¹ (56% Nd and 39% Se), and adds 0.46. The polar vibrations' mean frequency, weighted by what each adds and taken over inverse squares, is 170 cm⁻¹.", "The lowest optical vibration's kinetic energy is 80% Nd, and the highest one's 83% O.", "The structure's symmetry forbids piezoelectricity."]}, "run_times": {"this_property": ["Our DFT code, r²SCAN DFPT Γ-point phonons, permittivity and Born charges with their ground state (36 atoms, 24 k-points, 160-point k-mesh for the field's response in a reduced basis): 86 min on 16 vCPUs (Intel Xeon)."]}}